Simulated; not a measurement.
{"property": "capture of carriers at a defect's level", "host": "wurtzite AlN", "formula": "AlN", "space_group": "P6_3mc", "defect": "Be on a site of Al next to S on a site of N", "symbol": "Be_Al–S_N", "level": "(+1/0)", "series": ["Capture at the levels of Be_Al–S_N in wurtzite AlN", "Capture at the (+1/0) level of Be_Al in wurtzite AlN, alone and with a neighbouring defect", "Capture at the (+1/0) level of S_N in wurtzite AlN, alone and with a neighbouring defect"], "method": "Every value is calculated by DFT, and not measured, in our plane-wave PAW DFT code. Each is under its method's name: the screened hybrid HSE06; DD-r²SCAN, which is r²SCAN with a share of 1/ε∞ = 0.236 of unscreened exact exchange; the middle-range hybrid HISS; or plain r²SCAN, whose gap is too narrow. The cell has 160 sites, on r²SCAN's lattice, with one mean-value k-point and smooth cutoffs centred on 480 eV (HSE06 and HISS) and 510 eV (DD-r²SCAN and r²SCAN). Each charge's start came from a search of many sites, shapes and spins in r²SCAN and HSE06, on an earlier build. HSE06 relaxed those starts. To find two states that a downhill path joins, one charge's structure is then given the other charge and relaxed. Each method relaxed both states at those spins, and followed each along the line through the minima, with closed shells kept unpolarised. Lower electronic states were searched for at both minima's structures, and not at the other points. The points take a looser SCF tolerance than the default, which moved a test's energy by under 0.2 meV. Where the carrier leaves its orbital on the defect, the difference of the two curves is extended as a straight line. Levels have Kumagai and Oba's correction (Phys. Rev. B 89, 195205), and count from that method's own band edges. The ions beyond the cell are added, as a second vibration that a point charge displaces, to the relaxation energies, Huang–Rhys factors, light, barriers and cross-sections. Cross-sections follow Alkauskas, Yan and Van de Walle (Phys. Rev. B 90, 075202), on each method's anharmonic curves. All take HSE06's electron–phonon coupling with the bands within 26 meV of the edge, uncorrected for the cell's charge, and a point charge's Sommerfeld factor at HSE06's harmonic mean mass. That analysis is by our own code. There is no spin–orbit coupling, dispersion term, vibrational entropy or narrowing of the gap by vibrations.", "lab_check": {"result": "This kind missed most of the marks that were set before it was compared with measurements. Only its levels passed. The figures are HSE06's, mostly for Si, Ge and GaN, and no gate oxide or silicon nitride was checked.", "levels": "Passed in HSE06 and DD-r²SCAN, and missed in the other two. 55 of 57 were found, and missed by 0.13 eV on average (10% of the gap), and by up to 0.67. DD-r²SCAN's missed by 0.13, HISS's by 0.18 and r²SCAN's by 0.28. Differences within a host missed by 0.14 eV, which is 90% of their mean size, though those over 0.2 eV had the right sign in 93% of pairs. The only three in oxides (Ga₂O₃ and ZnO) were all about 0.4 eV too shallow (34 to 71% of their depth). HSE06's gaps of GaN and AlN are 8% too narrow, and the other hybrids' 5 to 16% too wide. Oxides' gaps may be further off.", "relaxation_energies": "Missed. 20 were too large by 0.17 eV on average (53% of the measured mean), as an offset and not a factor, and the other hybrids' were larger still. In GaN about 0.07 eV of that comes from how the measured ones are defined. Changes within a host were good to 28%, and those over 0.1 eV had the right sign in 96% of pairs. Ten phonon energies were 37% too low, largely as they leave out the ions beyond the cell.", "light": "Missed. All 16 energies were too low, by 0.45 eV on average (17%; DD-r²SCAN's missed by 12% and HISS's by 11%) and by up to 1.3 in ZnO, though changes over 0.2 eV within a host all had the right sign. Ten widths in GaN were within 11% on average, but their order was unreliable.", "cross_sections": "Missed badly. 30 of 44 got a value. The 16 that release under three times their relaxation energy were off by a median factor of 10, and by up to 10⁵. The other 14 were off by a median factor of about 6,000, and by up to 10¹⁰ or more, nearly all too low, as were all 7 at attractive centres.", "barriers": "Missed. The cross-sections' own had a value for only 11, which missed by 0.02 eV on average, or as much as their size. Of the 16 classical barriers on the curves, 8 were under 0.1 eV, and the rest were 0.12 to 2.3 eV. So a high barrier or a small cross-section here doesn't show that the real capture is slow."}, "known_error": "A random sample, of 69 levels of 25 defects, was repeated in HSE06 in a cell about twice as large, at one k-point. In gaps over 2 eV the levels moved by 0.3% of the gap on average, the relaxation energies by 1.5% of their mean and the barriers by 5% of theirs. In narrower gaps those were 1.3%, 7% and 27%, the last mostly in a few cases. Cross-sections typically moved under twofold, but at worst by over 10⁵ (in Ge). By the later, fuller set of those repeats, about one in nine distances between the minima, and one in seven Huang–Rhys factors, moved by 10% or more. Searching 26 crossings in all coordinates changed their barriers by about 20% of their mean, and lowered 5 by over 0.1 eV. In a small cell, VASP's HSE06 repeated 172 sums of the two relaxation energies to 0.3% of their mean in the wider gaps, and to 0.5% in the narrower. In one more it ended in another electronic state, and was 55% higher. A barrier that rests on an extended curve is rough. Searching 61 defects again, with three times the random moves, found a lower state at 7 of their 183 stable charges (4%).", "definitions": "Q is the mass-weighted distance along the straight line from the higher charge's minimum (x = 0) to the lower's (x = 1). A charge's relaxation energy is its energy at the other's structure above its own minimum. Its phonon energy is from the cell's curvature along Q about that minimum, and its Huang–Rhys factor counts the phonons in its relaxation. A barrier on the curves is the least classical energy at which the two states meet, with the carrier at its band's edge. Tunnelling or a crossing off the line can make a real activation energy far lower, and a repulsive centre's field adds to it. Marcus's is (released − λ)²/4λ, for the mean relaxation energy λ, where the two are within twofold. A capture is inverted if it releases more than the final charge's relaxation energy. Light's energies are vertical ones, between the level and that band's edge. They're given where they lie in the gap and both charges keep the carrier on the defect, and don't show that it glows. A width is at half height, for a Gaussian. It takes one vibration along the line for all those in the cell, and so is narrower than they would give wherever soft and stiff ones both take part. A cross-section is for direct capture by many phonons alone, into one final structure, and is the coefficient over √(3kT/m), with the density-of-states mass. It leaves out capture through excited or hydrogen-like states, other vibrations, Auger capture and light, so a real one can be far larger. The carrier is taken to be in its band, though many oxides trap holes by themselves. A host's atom between the sites, with an empty site beside it, has sometimes just swung aside by about 1 Å, with its bonds whole. A small v is a vacancy.", "notes_with_values_in_HSE06_unless_they_name_another_method": ["Some of these results are doubtful; see the notes after them."], "band_gap_eV": {"HSE06": 5.59, "DD-r²SCAN": 6.65, "HISS": 6.62, "r²SCAN": 4.91}, "level_above_valence_band_eV": {"HSE06": 0.3, "DD-r²SCAN": 0.88, "HISS": 0.81, "r²SCAN": -0.16}, "distance_between_the_minima_u½Å": {"HSE06": 2.14, "DD-r²SCAN": 2.26, "HISS": 2.31, "r²SCAN": 1.92}, "longest_move_of_an_atom_Å": {"HSE06": 0.48, "DD-r²SCAN": 0.52, "HISS": 0.53, "r²SCAN": 0.43}, "part_of_each_relaxation_energy_from_ions_beyond_the_cell_eV": 0.2, "states": [{"charge": 1, "net_spin_μB": 1, "structure_in_HSE06": "One S lies on a 4-fold site of N, with 1 Be at 2.04 Å and 3 Al at 2.22 to 2.30 Å. One Be lies 0.52 Å from a 4-fold site of Al, with 2 N at 1.63 Å and 1 S at 2.04 Å. Those two atoms are 2.04 Å apart.", "relaxation_is_a_rough_one_from_an_extended_curve_in": "HSE06, DD-r²SCAN and r²SCAN", "relaxation_energy_eV": {"HSE06": 0.92, "DD-r²SCAN": 1.06, "HISS": 1.13, "r²SCAN": 0.59}, "phonon_energy_meV": {"HSE06": 39, "DD-r²SCAN": 42, "HISS": 43, "r²SCAN": 35}, "Huang_Rhys_factor": {"HSE06": 20.0, "DD-r²SCAN": 22.0, "HISS": 23.0, "r²SCAN": 13.0}}, {"charge": 0, "net_spin_μB": 0, "structure_in_HSE06": "One S lies on a 4-fold site of N, with 1 Be at 2.11 Å and 3 Al at 2.20 to 2.24 Å. One Be lies 0.35 Å from a 4-fold site of Al, with 3 N at 1.76 Å and 1 S at 2.11 Å. Those two atoms are 2.11 Å apart.", "relaxation_energy_eV": {"HSE06": 1.44, "DD-r²SCAN": 1.53, "HISS": 1.58, "r²SCAN": 1.27}, "phonon_energy_meV": {"HSE06": 70, "DD-r²SCAN": 70, "HISS": 70, "r²SCAN": 70}, "Huang_Rhys_factor": {"HSE06": 19.0, "DD-r²SCAN": 21.0, "HISS": 21.0, "r²SCAN": 17.0}}], "electron_capture": {"reaction": "Be_Al–S_N(+1) + e⁻ → Be_Al–S_N(0)", "centre": "attractive", "energy_released_eV": {"HSE06": 5.29, "DD-r²SCAN": 5.77, "HISS": 5.8, "r²SCAN": 5.07}, "barrier_on_the_curves_eV": {"HSE06": "over 2.5", "DD-r²SCAN": "over 2.5", "HISS": "over 2.5", "r²SCAN": "over 2.5"}, "Marcus's_barrier_eV": {"HSE06": "over 2.5", "DD-r²SCAN": "over 2.5", "HISS": "over 2.5"}, "emitted_light_eV": {"HSE06": 3.85, "DD-r²SCAN": 4.23, "HISS": 4.22, "r²SCAN": 3.8}, "its_width_at_0_K_eV": {"HSE06": 0.6, "DD-r²SCAN": 0.59, "HISS": 0.59, "r²SCAN": 0.61}, "doubts_on_the_cross_section": "In HSE06 the capture releases over three times its relaxation energy, where one vibration gives far too little, and other routes usually take over. An attractive centre often captures much faster through its hydrogen-like states.", "direct_multiphonon_cross_section_at_300_K_cm²": {"HSE06": "under 1e-24", "DD-r²SCAN": "under 1e-24", "HISS": "under 1e-24", "r²SCAN": "under 1e-24"}, "in_HSE06": {"coupling_eV_per_u½Å": 0.0067, "coupling_taken_at": "Be_Al–S_N(+1)", "Sommerfeld_factor_at_300_K": 11.0}}, "hole_capture": {"reaction": "Be_Al–S_N(0) + h⁺ → Be_Al–S_N(+1)", "centre": "neutral", "energy_released_eV": {"HSE06": 0.3, "DD-r²SCAN": 0.88, "HISS": 0.81, "r²SCAN": -0.16}, "barrier_rests_on_an_extended_curve_in": "HSE06, DD-r²SCAN, HISS and r²SCAN", "barrier_on_the_curves_eV": {"DD-r²SCAN": 0.02, "HISS": 0.07}, "Marcus's_barrier_eV": {"HSE06": 0.16, "DD-r²SCAN": 0.03, "HISS": 0.05}, "absorbed_light_that_frees_the_carrier_eV": {"HSE06": 1.74, "DD-r²SCAN": 2.41, "HISS": 2.4, "r²SCAN": 1.11}, "doubts_on_the_cross_section": "A value over 2.7e-14 cm² passes what s-wave scattering allows at 300 K, so it only shows that the capture is very fast.", "direct_multiphonon_cross_section_at_300_K_cm²": {"HSE06": 1.3e-15, "DD-r²SCAN": 1.4e-13, "HISS": 2.9e-14, "r²SCAN": 1.5e-18}, "its_range_among_the_hybrids_in_decades": 2.0, "in_HSE06": {"coupling_eV_per_u½Å": 0.11, "coupling_taken_at": "Be_Al–S_N(+1)", "Sommerfeld_factor_at_300_K": 1.0, "coefficient_at_300_K_cm³_per_s": 1.2e-08, "cross_section_cm²": {"150 K": 5.1e-16, "450 K": 2.9e-15}, "its_activation_energy_near_300_K_eV": 0.05}}, "agreement_between_methods": {"the_level_lies": {"in the gap's lower half": "HSE06, DD-r²SCAN and HISS", "outside the gap": "r²SCAN"}, "the_lower_barrier_on_the_curves_is": {"the hole's": "HSE06, DD-r²SCAN, HISS and r²SCAN"}, "the_electron's_capture_is": {"inverted": "HSE06, DD-r²SCAN, HISS and r²SCAN"}, "the_hole's_capture_is": {"not inverted": "HSE06, DD-r²SCAN, HISS and r²SCAN"}, "range_of_λ_among_the_hybrids_as_percent_of_its_mean": 14}, "atoms_in_HSE06": {"orbital_that_takes_the_carrier": "By Löwdin's projections at x = 0.4 and one k-point, which can make like atoms differ, it has 60% on N3 (mostly p), 6% on S1 (mostly p), 5% on N4 (mostly p) and 5% on N5 (mostly p), and 4% on the half of the atoms that is furthest from the defect.", "bonds_and_near_distances_that_change_most_Å_from_+1_to_0": ["N3–Be1 2.500 → 1.765", "N2–Be1 1.631 → 1.763", "N1–Be1 1.631 → 1.763", "S1–Be1 2.041 → 2.112", "Al3–S1 2.295 → 2.239", "Al5–N3 1.896 → 1.863"], "columns": "atom | place at x = 0, in Å from the defect's middle | move to x = 1, in Å | moments at x = 0 and 1, in μB | Bader charges likewise", "nearest_atoms": ["S1 | 0.00 1.02 -0.09 | 0.00 0.02 -0.07 | 0.04 0.00 | -1.68 -1.70", "Be1 | 0.00 -1.02 0.09 | 0.00 0.07 0.48 | 0.02 0.00 | 1.70 1.71", "N1 | -1.51 -1.56 -0.17 | 0.01 0.02 0.04 | 0.02 0.00 | -2.48 -2.47", "N2 | 1.52 -1.56 -0.17 | -0.01 0.02 0.04 | 0.02 0.00 | -2.48 -2.47", "Al1 | 1.77 2.19 0.53 | -0.02 -0.01 -0.01 | 0.00 0.00 | 2.46 2.46", "Al2 | -1.77 2.19 0.53 | 0.02 -0.01 -0.01 | 0.00 0.00 | 2.46 2.46", "Al3 | 0.00 1.16 -2.38 | 0.00 0.01 -0.01 | 0.01 0.00 | 2.47 2.47", "N3 | 0.00 -0.61 2.56 | 0.00 -0.06 -0.25 | 0.65 0.00 | -1.81 -2.47", "Al4 | 0.00 1.25 2.94 | 0.00 -0.12 -0.06 | 0.02 0.00 | 2.49 2.48", "Al5 | 1.60 -1.55 2.92 | -0.06 0.02 -0.02 | 0.03 0.00 | 2.48 2.48", "N4 | 1.56 -1.52 4.82 | 0.00 -0.01 0.00 | 0.04 0.00 | -2.45 -2.48", "N5 | -1.56 -1.52 4.82 | 0.00 0.00 -0.01 | 0.04 0.00 | -2.45 -2.48"]}, "curves_in_HSE06": {"columns": "x | Q in u½Å | the cell's energy in eV above its own minimum, of Be_Al–S_N(+1) | of Be_Al–S_N(0). Brackets mark a point that the curve leaves out, as one charge's electrons are changing their state there or before it, and a dash one that wasn't obtained.", "points": ["-1.64 | -3.51 | 2.614 | 5.834", "-1.22 | -2.61 | 1.406 | 4.296", "-0.81 | -1.74 | 0.610 | 3.083", "-0.42 | -0.90 | 0.160 | 2.116", "0.00 | 0.00 | 0.000 | 1.242", "0.20 | 0.43 | 0.032 | 0.883", "0.40 | 0.86 | 0.121 | 0.562", "0.60 | 1.28 | 0.248 | 0.288", "0.80 | 1.71 | (0.374) | 0.085", "1.00 | 2.14 | (0.458) | 0.000", "1.27 | 2.71 | (0.730) | 0.250", "1.40 | 2.99 | (1.110) | 0.649", "1.54 | 3.30 | – | 1.470", "1.67 | 3.57 | – | 2.684"]}, "host_crystal": {"primitive_cell_Å": ["3.1071 0.0000 0.0000", "-1.5536 2.6908 0.0000", "0.0000 0.0000 4.9789"], "supercell_matrix": [[-4, 0, 0], [1, -2, 2], [2, 5, 0]], "nearest_image_Å": 12.4, "means_over_directions_in_r²SCAN": {"optical_permittivity": 4.24, "static_permittivity": 8.23, "mean_longitudinal_optical_phonon_meV": 113}, "masses_of_one_band_and_valley_in_HSE06": {"electron": {"density_of_states": 0.3, "harmonic_mean": 0.3}, "hole": {"density_of_states": 1.6, "harmonic_mean": 0.64}}}, "notes_on_the_results": {"notes_with_values_in_HSE06_unless_they_name_another_method": ["In HSE06 the curves leave out one or more points at or between the minima, from where the energy or slope breaks from their trend, so barriers beyond that are less sure.", "In HISS the carrier changes its orbital on the defect between the minima. The curves keep to one orbital, so barriers beyond that change are less sure.", "In r²SCAN the level lies outside the gap, so one of the two charges would give up its carrier to a band."]}, "run_times": ["HSE06 relaxation and search for lower electronic states in our DFT code, 3 runs (160 atoms): 16 to 19 s each on one H100.", "HSE06 in our DFT code: both charges' relaxations, the points of both curves, and the searches for lower electronic states (160 atoms): 115 s on one H100.", "HSE06 relaxation of the perfect supercell, and band edges in the primitive cell, in our DFT code (160 atoms): 16 s on one H200.", "HSE06 electron–phonon couplings with the band edges in our DFT code (160 atoms): 79 s on one H100.", "DD-r²SCAN in our DFT code: both charges' relaxations, the points of both curves, and the searches for lower electronic states (160 atoms): 161 s on one H100.", "DD-r²SCAN relaxation of the perfect supercell, and band edges in the primitive cell, in our DFT code (160 atoms): 17 s on one H200.", "HISS in our DFT code: both charges' relaxations, the points of both curves, and the searches for lower electronic states (160 atoms): 201 s on one H100.", "HISS relaxation of the perfect supercell, and band edges in the primitive cell, in our DFT code (160 atoms): 34 s on one H200.", "r²SCAN in our DFT code: both charges' relaxations, the points of both curves, and the searches for lower electronic states (160 atoms): 473 s on 32 vCPUs (Intel Xeon 6975P-C).", "r²SCAN relaxation of the perfect supercell, and band edges in the primitive cell, in our DFT code (160 atoms): 12 s on one H200."]}